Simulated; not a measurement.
{"formula": "CoO", "space_group": "P6_3mc", "property": "magnetic ground state among collinear orders", "method": {"name": "r²SCAN+U (U = 2.3 eV on Co)", "program": "dft", "known_error": "On oxides and halides with a U in our tests, it told rightly whether a magnet has a net moment or is an antiferromagnet in 158 of 184, missed measured ordered moments by 0.3 μB on average, and gave an order to 10 of 11 that really have none. Its competing phases and elements may have used one too. Put on one zero, their energies agreed within 0.13 meV per atom in nine of ten, but about one magnetic run in fifty ended in another state."}, "notes": ["The moments are spins alone, and a site's is that within a sphere whose radius is about 0.4 of its atom's shortest bond.", "In our tests on oxides, the gap in r²SCAN with a U missed measured ones by 0.5 eV on average, and was about as often too wide as too narrow."], "caution": "Some of these results are doubtful; see the notes after them.", "structure": {"cell": {"a": 3.246, "c": 5.233}, "sites": [["Co", "2b", "1/3", "2/3", 0], ["O", "2b", "1/3", "2/3", 0.3799]], "relaxed_in": "r²SCAN+U (U = 2.3 eV on Co)", "starting_structure": "a calculated one from the Materials Project"}, "values": {"magnetic_order": "antiferromagnetic", "kind_of_order_is_decided_in_this_method": true, "net_moment_μB_per_formula_unit": 0.0, "site_moments_μB": {"Co": [2.46, -2.46]}, "list_of_orders": [{"order": "the ground state's order (spins opposed in 2/3 of the Co–Co pairs at 3.21 Å, 1/3 at 4.59 Å and 1/3 at 5.68 Å)", "energy_meV_per_magnetic_atom": -53}, {"order": "spins opposed in 2/3 of the Co–Co pairs at 3.21 Å, none at 4.59 Å and 2/3 at 5.68 Å", "energy_meV_per_magnetic_atom": -51}, {"order": "spins opposed in half of the Co–Co pairs at 3.21 Å, half at 4.59 Å and 1/3 at 5.68 Å", "energy_meV_per_magnetic_atom": -50}, {"order": "spins opposed in half of the Co–Co pairs at 3.21 Å, half at 4.59 Å and 2/3 at 5.68 Å", "energy_meV_per_magnetic_atom": -49}, {"order": "spins opposed in all of the Co–Co pairs at 3.21 Å, all at 4.59 Å and none at 5.68 Å", "energy_meV_per_magnetic_atom": -18.8}, {"order": "parallel spins", "energy_meV_per_magnetic_atom": 0}]}, "ground_state": {"method": "r²SCAN+U", "program": "dft", "energy_above_hull_meV_per_atom": 0}, "notes_on_the_results": {"notes": ["By their coarse meshes of k-points, the list's energies can be several meV off.", "The lowest calculated mixture of competing phases rests on the fitted energy of Co, with which that metal's compounds are usually off by 0.1 eV for each of its atoms, and seldom by over 0.3. Alloys and other metal-rich compounds of Co are left out in r²SCAN+U, and one of them might lower the mixture.", "Spins are opposed in 2/3 of the Co–Co pairs at 3.22 Å and in 2/3 at 3.25 Å.", "This is the lowest state found from ten collinear starts. The list's distances and energies, per Co, are from rougher runs with fewer k-points, on the structure relaxed from parallel spins. With the two compared states relaxed and with the full k-points, this state lies 56 meV per Co below parallel spins. The list leaves out further states, from −47 up.", "By our own fit to the orders' energies, the couplings compete. So a non-collinear order, which this search leaves out, may be lower.", "The electrons with a U may settle in several states, and this is the lowest that a search found in this cell."]}}